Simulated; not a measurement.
{"formula": "CaAu2Al2", "space_group": "P4/nmm", "property": "orbital make-up of the electronic states", "method": {"name": "r²SCAN, with Löwdin's projections of the states", "program": "our DFT code", "known_error": "In our tests on 61 crystals, our DFT code and VASP agreed within 0.05 eV on a centre and 1 point on a share nine times in ten, but another choice of orbitals often changes a share by 10 to 60% of itself, and typically moves a centre by 0.1 eV, or by 0.3 for an early metal's d and 0.7 for a metal's p."}, "notes": ["Our DFT code projects the states on free atoms' orbitals, made orthogonal by Löwdin's method, and our own script averages over energy, so counts and shares are approximate.", "A shell's centre is the mean energy of the middle 80% of its filled states, over all its element's atoms, and its marks are the means around their 10% and 90% points. Its count includes its share of the bonds, so a formally empty shell has one too.", "Energies are from the Fermi level, and states are counted down to −12 eV, or −17 for Al 3p. A shell may have gaps between its marks, so its centre is a mean and needn't be a level. Weight in a distant band can pull a mark far out, and the centre too.", "Densities of states are of both spins, and are converged to about 5%, except beside narrow peaks and in dips. Those at the Fermi level are averaged over about 0.1 eV, so beside a steep edge they take in its tail.", "The rest of the states lies in shells that aren't named, such as most elements' outer s, or in no orbital, as between the atoms. Most metals' empty p shells aren't projected on, so their neighbours' counts and shares take in part of that weight.", "The empty d shell of Ca is projected on for the shares, and not for the counts.", "The d shell of Ca is wide enough to take in part of the neighbours' states, so its weight at the Fermi level can be too high.", "These states are calculated without spin–orbit coupling, which would split Au 5d."], "structure": {"origin_choice": 2, "cell": {"a": 4.368, "c": 10.548}, "sites": [["Ca", "2c", 0.25, 0.25, 0.2493], ["Au", "2a", 0.75, 0.25, 0], ["Au", "2c", 0.25, 0.25, 0.6334], ["Al", "2b", 0.75, 0.25, 0.5], ["Al", "2c", 0.25, 0.25, 0.8712]], "relaxed_in": "r²SCAN", "starting_structure": "a calculated one from the Alexandria database"}, "values": {"filled_shells": {"Au 5d": {"electrons_per_atom": 9.6, "centre_eV": -5.49, "lower_mark_eV": -6.6, "upper_mark_eV": -4.2}, "Al 3p": {"electrons_per_atom": 2.6, "centre_eV": -3.19, "lower_mark_eV": -7.0, "upper_mark_eV": -0.4}}, "states_at_the_fermi_level_per_eV_per_atom": 0.39, "mean_states_per_eV_per_atom_in_ranges_from_the_fermi_level": {"−1.5 to 0 eV": 0.41, "−0.3 to 0 eV": 0.43, "0 to 0.3 eV": 0.37, "0 to 1.5 eV": 0.34}, "shares_at_the_fermi_level_percent": {"Al 3p": 51, "Ca 3d": 22, "Au 5d": 9, "the rest": 17}, "states_at_the_fermi_level_per_eV_per_atom_of_its_element": {"Ca 3d": 0.43, "Au 5d": 0.089, "Al 3p": 0.5}}, "ground_state": {"method": "r²SCAN", "program": "our DFT code", "energy_above_hull_meV_per_atom": 0, "magnetic_order": "none"}, "notes_on_the_results": {"notes": ["Within 1.5 eV of the Fermi level the density of states, per eV and atom and averaged over about 0.1 eV, is highest (0.51) at −0.40 eV. Within 1.5 eV of the Fermi level it is lowest (0.27) at +1.25 eV."]}, "run_times": {"this_property": ["Our DFT code, r²SCAN single point with density of states, 2 runs (10 atoms, 256 k-points, 1,575-point k-mesh for the density of states): 12 to 18 s each on 16 vCPUs (AMD EPYC).", "Of these, the runs added for the analysis of the shells (methods run: r²SCAN) used 3.2 vCPU-minutes.", "Of these, the runs added for the analysis of the Fermi level (methods run: r²SCAN) used 4.8 vCPU-minutes.", "A calculation may also rest on runs that weren't added for it."]}}